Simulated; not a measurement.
{"series": "Loss of NMe3 from M(OMe)4(NMe3) as a neutral molecule, in the gas", "what_changes": "the central atom, M", "about": "These values are gathered from the members' own records, and the series may have further members that aren't given here. A pair of members is compared in the methods that have both. The methods disagree on it if two put it in opposite orders, each by more than any stated margin, and it's otherwise too close to tell if one is within that margin. Signs are counted likewise. A percentage is null where the mean size is within the margin. Agreement between methods doesn't show that they're right.", "quantities": [{"quantity": "the reaction's enthalpy at 298 K, in kJ/mol", "methods_and_checks": ["Single points, in Gaussian bases, on PBE0-D3(BJ) structures, with shared vibrational and spin–orbit terms. CCSD(T) is in a triple-zeta basis, with MP2's correction to quadruple zeta. A member may never have been made. The check that follows covers only the members that are marked as within it. On 25 measured binding enthalpies of neutral ligands (mostly CO on transition metals, and amines and ethers on group 13), ωB97M-V is off by a mean of 13 kJ/mol (12%), and misses the marks that were set beforehand."], "members": [{"member": "Ti(OMe)4(NMe3)", "ωB97M-V": 63.3, "PBE0-D3(BJ)": 54.0, "r²SCAN-D4": 59.7, "ωB97M(2)": 66.6, "CCSD(T)": 75.2}, {"member": "Zr(OMe)4(NMe3)", "ωB97M-V": 71.8, "PBE0-D3(BJ)": 63.4, "r²SCAN-D4": 67.9, "ωB97M(2)": 72.2, "CCSD(T)": 76.2}, {"member": "Hf(OMe)4(NMe3)", "ωB97M-V": 78.2, "PBE0-D3(BJ)": 67.7, "r²SCAN-D4": 72.8, "ωB97M(2)": 80.2, "CCSD(T)": 78.9}], "agreement": {"margin": 4.0, "all methods": {"on_each_member's_sign": {"agree": 3, "disagree": 0}, "on_each_pair's_order": {"agree": 0, "disagree": 0, "too_close_to_tell": 3}}, "PBE0-D3(BJ) against ωB97M-V": {"on_each_member's_sign": {"agree": 3, "disagree": 0}, "on_each_pair's_order": {"agree": 3, "disagree": 0}, "mean_difference": -9.4, "mean_absolute_difference_as_percent_of_the_mean_size": 13.2, "mean_absolute_difference_in_changes_between_members_as_percent_of_their_mean_size": 14.1}, "r²SCAN-D4 against ωB97M-V": {"on_each_member's_sign": {"agree": 3, "disagree": 0}, "on_each_pair's_order": {"agree": 3, "disagree": 0}, "mean_difference": -4.3, "mean_absolute_difference_as_percent_of_the_mean_size": 6.0, "mean_absolute_difference_in_changes_between_members_as_percent_of_their_mean_size": 12.1}, "ωB97M(2) against ωB97M-V": {"on_each_member's_sign": {"agree": 3, "disagree": 0}, "on_each_pair's_order": {"agree": 3, "disagree": 0}, "mean_difference": 1.9, "mean_absolute_difference_as_percent_of_the_mean_size": 2.7, "mean_absolute_difference_in_changes_between_members_as_percent_of_their_mean_size": 19.5}, "CCSD(T) against ωB97M-V": {"on_each_member's_sign": {"agree": 3, "disagree": 0}, "on_each_pair's_order": {"agree": 0, "disagree": 0, "too_close_to_tell": 3}, "mean_difference": 5.67, "mean_absolute_difference_as_percent_of_the_mean_size": 8.0, "mean_absolute_difference_in_changes_between_members_as_percent_of_their_mean_size": 75.2}}}, {"quantity": "the length of the bond that breaks, in Å", "methods_and_checks": ["Relaxed in PBE0-D3(BJ), in the DFT code. On 33 measured gas-phase bond lengths, PBE0-D3(BJ) is off by a mean of 0.009 Å (0.5%), and passes the marks that were set beforehand."], "members": [{"member": "Ti(OMe)4(NMe3)", "PBE0-D3(BJ)": 2.377}, {"member": "Zr(OMe)4(NMe3)", "PBE0-D3(BJ)": 2.508}, {"member": "Hf(OMe)4(NMe3)", "PBE0-D3(BJ)": 2.464}]}]}